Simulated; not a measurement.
{"formula": "MgCd4O5", "space_group": "I-4", "property": "surface energy and band edges", "of": {"face": "(2 1 0)", "termination": "O, with MgCd4O3 at 0.14 Å beneath it as cut"}, "method": {"name": "r²SCAN on a slab, with HSE06 for the band edges that are marked so", "program": "dft", "known_error": "In our tests on ten faces, ionisation energies were on average 0.4 eV off in HSE06 and 0.8 in r²SCAN, and up to 1.1 and 1.7 too low (MgO), and seven faces' affinities 0.3 and 0.4 eV off on average, and up to 0.9 and 1.2; the surface energy is untested."}, "notes": ["The band edges are the crystal's own, and leave out the face's states in the gap.", "The cut breaks 9.2 Cd–O (2.19 to 2.20 Å) and 2.3 Mg–O (1.97 Å) bonds per nm², for the two new faces together.", "The slab is bare and stoichiometric. A learned potential (PET-OMat) chose its cut and starting positions, from which r²SCAN relaxed it, with its middle held. A reconstruction may have been missed.", "The remaining notes are on the crystal's structure and ground state.", "Another structure of this formula, one from Alexandria in space group I4/m, lies 56 meV per atom below the crystal.", "The gap of an oxide of Zn, Cd, In or tetravalent Sn in r²SCAN is often half the real one."], "structure": {"cell": {"a": 7.83, "c": 4.981}, "sites": [["Mg", "2a", 0, 0, 0], ["Cd", "8g", 0.1029, 0.2948, 0.5019], ["O", "2c", 0, 0.5, 0.25], ["O", "8g", 0.0898, 0.8146, 0.7725]], "relaxed_in": "r²SCAN", "starting_structure": "a calculated one, made by putting other elements into a structure from the Materials Project or the Crystallography Open Database and relaxing it with the learned potential PET-OMat", "slab": {"atoms": 90, "thickness_A": 15.8, "surface_cell": {"a": 4.98, "b": 17.51, "gamma": 90.0}}}, "values": {"surface_energy_J_per_m2": 1.03, "ionisation_energy_eV": 5.96, "electron_affinity_eV": 5.28, "ionisation_energy_hse06_eV": 6.61, "electron_affinity_hse06_eV": 4.98, "gap_at_face_eV": 0.56, "filled_surface_states_above_valence_top_eV": 0.12, "tensile_surface_stress_averaged_over_directions_N_per_m": -0.8, "outer_atoms_move_out_from_slab_middle_A": {"O": -0.04}}, "ground_state": {"method": "r²SCAN", "program": "dft", "energy_above_hull_meV_per_atom": 102, "magnetic_order": "none"}, "run_times": {"this_property": ["The learned potential PET-OMat, first guess at the structure, which DFT may not use (10 atoms): 17 s on 4 vCPUs (AMD EPYC).", "The learned potential PET-OMat, screening and relaxations of candidate slabs, 4 runs (at most 128 atoms): from 66 s (1 face) to 14 min (15 faces) on 16 vCPUs (AMD EPYC), summing to 18 min.", "r²SCAN relaxation in a fixed cell, 3 runs (10 k-points, cell with vacuum): from 36 s (60 atoms, 4 steps) to 2.8 min (90 atoms, 5 steps) on 16 vCPUs, summing to 4.8 min.", "r²SCAN relaxation in a fixed cell (60 atoms, 10 k-points, cell with vacuum, 5 steps): 99 s on 4 vCPUs (Intel Xeon 6975P-C).", "r²SCAN single point, 7 runs: from 37 s (10 atoms, 200 k-points) to 5.2 min (60 atoms, 18 k-points, cell with vacuum) on 4 vCPUs, summing to 11 min.", "r²SCAN single point, 13 runs: from 21 s (60 atoms, 4 k-points, cell with vacuum) to 8.2 min (100 atoms, 42 k-points, cell with vacuum) on 16 vCPUs (Intel Xeon), summing to 31 min.", "r²SCAN single point with band energies, 2 runs (bands at 18 k-points, cell with vacuum): 2.8 min (90 atoms, 12 k-points) and 3.0 min (80 atoms, 18 k-points) on 16 vCPUs (Intel Xeon).", "r²SCAN single point with band energies (10 atoms, 6×6×6 k-mesh, bands at 1 k-point): 15 s on 4 vCPUs (Intel Xeon).", "HSE06 single point, 3 runs: from 36 s (10 atoms, 6×6×6 k-mesh) to 4.7 min (60 atoms, 8 k-points, cell with vacuum) on 16 vCPUs (Intel Xeon), summing to 9.0 min.", "Together these used 19 vCPU-hours.", "These runs were for 5 cuts of its faces together."]}}